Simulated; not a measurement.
{"formula": "Pt2AuS4", "space_group": "P2/m", "property": "relaxed structure and formation energy", "method": {"name": "r²SCAN", "program": "dft", "known_error": "On compounds other than oxides and halides in our tests, it missed measured formation enthalpies by 0.06 eV per atom and volumes by 1.6% on average. Its competing phases and elements may have used any of our builds. Put on one zero, their energies agreed within 0.13 meV per atom in nine of ten, but about one magnetic run in fifty ended in another state."}, "notes": ["A learned potential took the relaxation's first steps, and DFT finished it. No distortion of lower symmetry was looked for, except any that an order of spins or orbitals brings, so the crystal may be unstable against one.", "The values with spin–orbit coupling rest on a further run, with no atom moved. All the others leave it out.", "The hull is built from a list of measured and predicted phases of these elements, in the same method. Most of those were relaxed by a learned potential and then loosely by DFT, which in a few left the potential's cell as it was.", "In our tests the cohesive energies of 22 transition metals missed by 0.4 eV per atom on average, and a compound carries its elements' errors in proportion.", "A label such as Pt1 counts that element's sites, in the structure's order.", "The formation energy is relative to fcc Pt, fcc Au and orthorhombic S₈.", "Our list of phases has no other structure of this formula, so none was compared."], "caution": "Some of these results are doubtful; see the notes after them.", "values": {"formation_energy_eV_per_atom": -0.333, "energy_above_hull_meV_per_atom": 58, "cohesive_energy_eV_per_atom": 4.13, "band_gap_eV": 0.36, "gap_is_direct": false, "least_direct_gap_eV": 0.75, "density_g_per_cm3": 8.8, "volume_Å3_per_atom": 19.29, "magnetic_order": "none", "formation_energy_with_spin_orbit_eV_per_atom": -0.33, "band_gap_with_spin_orbit_eV": 0.41, "least_direct_gap_with_spin_orbit_eV": 0.77, "dimensions_of_bonding": 3, "is_polar": false, "nearest_neighbours_Å": {"Pt–S": 2.33, "Au–S": 2.39}, "neighbours": {"Pt1 and Pt3": "6 S at 2.40 to 2.42 Å [PtS₆ octahedron, angles 82 to 98°]", "Pt2": "6 S (4 at 2.33 and 2 at 3.11 Å) [PtS₄ square, angles 85 to 95°]", "Au": "4 S (1 at 2.39, 2 at 2.50 and 1 at 2.78 Å) and 1 Au at 3.00 Å [AuS₄, with angles of 93, 97, 105 and 126°]", "S1": "4 Pt (2 at 2.40, 1 at 2.42 and 1 at 3.11 Å)", "S2": "2 Au at 2.39 and 2.78 Å and 2 Pt at 2.40 Å", "S3": "3 Pt (1 at 2.33 and 2 at 2.40 Å) and 1 Au at 2.50 Å"}, "shortest_distances_of_other_pairs_Å": {"Pt–Pt": 3.45, "Pt–Au": 3.86}, "lowest_mixture_of_other_formulas": [{"formula": "PtS2", "space_group": "P-3m1", "share_of_atoms": 0.643, "formation_energy_eV_per_atom": -0.45, "structure_is_from": "the Materials Project"}, {"formula": "Au2S", "space_group": "Pn-3m", "share_of_atoms": 0.214, "formation_energy_eV_per_atom": -0.112, "structure_is_from": "the Materials Project"}, {"formula": "PtS", "space_group": "P4_2/mmc", "share_of_atoms": 0.143, "formation_energy_eV_per_atom": -0.546, "structure_is_from": "the Materials Project"}], "energy_above_that_mixture_meV_per_atom": 58}, "structure": {"cell": {"a": 6.315, "b": 7.103, "c": 6.705, "beta": 116.1}, "sites": [["Pt", "1a", 0, 0, 0], ["Pt", "1g", 0.5, 0, 0.5], ["Pt", "2j", 0.5, 0.2466, 0], ["Au", "2n", 0.238, 0.5, 0.4244], ["S", "2m", 0.2328, 0, 0.7939], ["S", "2n", 0.2519, 0.5, 0.7857], ["S", "4o", 0.2946, 0.221, 0.2262]], "relaxed_in": "r²SCAN", "before_relaxation": {"source": "a guess, made by putting other elements into another crystal's structure, and relaxing or resizing it with learned potentials", "space_group": "P2/m", "cell": {"a": 6.35, "b": 7.124, "c": 6.642, "beta": 115.49}, "sites": [["Pt", "1a", 0, 0, 0], ["Pt", "1g", 0.5, 0, 0.5], ["Pt", "2j", 0.5, 0.246, 0], ["Au", "2n", 0.2414, 0.5, 0.4206], ["S", "2m", 0.2348, 0, 0.795], ["S", "2n", 0.2572, 0.5, 0.7898], ["S", "4o", 0.2928, 0.219, 0.2268]]}}, "notes_on_the_results": {"notes": ["With a gap as narrow as this crystal's, r²SCAN can put the wrong valley lowest, as it does in Ge.", "Through their 6 S, Pt1 and Pt2 each share edges with 6 Pt, and corners with 2 Pt (Pt–S–Pt 176°) and 4 Au. Through its 6 S, Pt3 shares edges with 6 Pt, and corners with 6 Au. Through its 4 S, Au shares an edge with 1 Au, and corners with 10 Pt.", "The relaxed crystal is itself among the listed phases, one built by analogy with a form of CuPt₂S₄.", "No moments survive from a start with parallel spins.", "The band gap is indirect, from the zone-boundary point k = (0, 0.5, 0) to a point near k = (0.32, 0.5, 0.25). The least direct gap lies at a point near k = (0.34, 0.5, 0.21). Here k is in the reciprocal axes of the conventional cell.", "In r²SCAN, a gap as narrow as this crystal's is often half the real one, or less."]}, "run_times": {"relaxation_and_ground_state": ["The learned potential PET-MAD, first guess at the structure, which DFT may not use (14 atoms): 13 s on 4 vCPUs (AMD EPYC).", "r²SCAN single point, 3 runs (14 atoms): from 10 s (48 k-points) to 19 s (144 k-points) on 4 vCPUs (AMD EPYC), summing to 45 s.", "r²SCAN single point (14 atoms, 192 k-points): 11 s on 16 vCPUs (AMD EPYC).", "r²SCAN relaxation (14 atoms, 72 k-points, 7 steps): 12 s on 16 vCPUs (AMD EPYC).", "r²SCAN single point with band energies, 3 runs (14 atoms, 96 k-points): from 9 s (bands at 52 k-points) to 16 s (bands at 182 k-points) on 16 vCPUs (AMD EPYC), summing to 36 s.", "r²SCAN+SOC single point with band energies (14 atoms, 48 k-points, bands at 14 k-points): 16 s on 16 vCPUs (AMD EPYC).", "Together these used 24 vCPU-minutes."]}}